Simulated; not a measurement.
{"formula": "CsScMo2O8", "space_group": "P-3m1", "property": "lattice thermal conductivity", "of": {"temperature_K": 600}, "method": {"name": "the phonons' Boltzmann equation with three-phonon, four-phonon and isotope scattering, and wave-like tunnelling between branches, on forces from r²SCAN", "program": "The DFT code, phono3py 4.13 and FourPhonon 1.3, with our own scripts for the force constants", "known_error": "In our tests near 300 K, some in PBEsol, crystals that were too anharmonic for this method or had imaginary modes came out at 0.3 to 4 times the measured value."}, "notes": ["The crystal is taken as perfectly ordered, and any mixing of its elements on one kind of site, as in a solid solution, would usually lower the conductivity, and greatly if their masses differ widely.", "An element's sites are numbered in the order in which the structure lists them.", "Wavevectors q are in the reciprocal axes of the conventional cell.", "The remaining notes are on the crystal's structure and ground state.", "In a wide-gap oxide of Ti, V, Nb, Ta, Mo or W, the gap in r²SCAN is typically 0 to 15% below the measured edge of absorption, by our tests."], "caution": "Some of these results are doubtful; see the notes after them.", "values": {"conductivity_W_per_m_K": null}, "structure": {"cell": {"a": 5.837, "c": 8.083}, "sites": [["Cs", "1a", 0, 0, 0], ["Sc", "1b", 0, 0, 0.5], ["Mo", "2d", "1/3", "2/3", 0.2777], ["O", "2d", "1/3", "2/3", 0.0646], ["O", "6i", 0.1662, 0.8338, 0.3464]], "relaxed_in": "r²SCAN", "starting_structure": "a calculated one from the Materials Cloud three-dimensional crystals database, as copied in the data set Massive Atomic Diversity"}, "ground_state": {"method": "r²SCAN", "program": "dft", "energy_above_hull_meV_per_atom": 0, "magnetic_order": "none"}, "notes_on_the_results": {"notes": ["The conductivity isn't settled, since at 600 K the calculated widths of its phonons are on average 40.3% of their frequencies, counting none as over 100%, and we trust this perturbation theory only up to 8%. Without four-phonon scattering, whose calculated rates are unsure once they are so high, the mean width would be 10.9%. The fitted force constants give no imaginary phonon.", "The solution itself came to 0.80 W/(m K), as a mean over directions. That and the figures below may be far off, and count as no values. In our tests, crystals that were too anharmonic mostly came out at 0.4 to 0.9 times their measured conductivities, but CuI at 4 times. The force constants were fitted to the forces in 90 randomly displaced supercells, with Born charges found by perturbation theory with r²SCAN.", "By direction, the solution came to 0.84 W/(m K) in the plane of a and b, and 0.72 along c.", "The heat capacity is 1.90 MJ/(m³ K). In displacements as large as classical thermal motion's, the cubic forces are 22% of the harmonic ones. The strongest bonds set that figure, which says little of a loosely held atom. Over all the modes, most of which carry little heat, the phonons' widths are on average 40.3% of their frequencies, and would be 10.9% without four-phonon scattering. Four-phonon collisions make 62% of the scattering of those that carry the heat.", "Half of the heat is carried by phonons below 92 cm⁻¹, and nine tenths below 391, in a spectrum that reaches 986 and whose widest gap runs from 425 to 797. Half is carried by free paths of over 0.26 nm, in modes that hold 7.5% of the heat capacity. Half is carried by phonons that are faster than 1.9 km/s, and half by those that live longer than 0.14 ps. These medians follow whichever modes still carry the heat, so more scattering can raise them.", "By frequency, in steps of 100 cm⁻¹ from zero, the shares of the heat are 53, 9, 8, 20, 1, 0, 0, 0 and 7%, with 2% above 900. By branch, counted from the lowest at each wavevector, the first 6 carry 9, 15, 2, 7, 4 and 7%, and the other 30 together 55%.", "These are the 8 modes with the largest shares of the heat on this mesh of 847 wavevectors, each with its number of equivalent wavevectors, its frequency, speed and lifetime, and their joint share: branch 2 at q = (1/11, 0, 0), ×6, 15 cm⁻¹, 2.3 km/s, 4.9 ps, 5.0%; branch 1 at q = (1/11, 0, 0), ×6, 13 cm⁻¹, 2.1 km/s, 1.8 ps, 1.5%; branch 2 at q = (1/11, 0, 1/7), ×6, 19 cm⁻¹, 2.0 km/s, 2.0 ps, 1.4%; branch 4 at q = (0, 1/11, 1/7), ×6, 32 cm⁻¹, 3.8 km/s, 0.52 ps, 1.3%; branch 4 at q = (1/11, 0, 1/7), ×6, 33 cm⁻¹, 3.8 km/s, 0.50 ps, 1.2%; branch 1 at q = (0, 0, 1/7), ×2, 13 cm⁻¹, 2.1 km/s, 3.7 ps, 1.1%; branch 2 at q = (0, 0, 1/7), ×2, 13 cm⁻¹, 2.1 km/s, 3.7 ps, 1.1%; branch 2 at q = (0, 1/11, 1/7), ×6, 20 cm⁻¹, 2.1 km/s, 1.4 ps, 1.1%. The modes nearest Γ also stand for the longer waves that the mesh misses, so their shares, and those of the lowest frequencies, depend on the mesh. The four-phonon rates are sampled at random, so the lifetime and share of a mode that is scattered mostly that way can be far off.", "It would be 50% higher without four-phonon scattering, the same with one isotope of each element, and the same by relaxation times, which treat every collision as resisting the flow. Tunnelling between modes gives 86% of it, or 0.68 W/(m K), which is left out of the shares of the heat above. In grains of 100 nm, whose walls scatter every phonon, it is 0.79 W/(m K), or 99% as much. Of the heat in those grains, tunnelling aside, half is carried below 94 cm⁻¹ and nine tenths below 398, and the lowest three branches carry 26%. With the bulk crystal's tunnelling, the conductivity within such a grain is 0.83 W/(m K) along a, 0.83 along b and 0.71 along c. Tunnelling isn't calculated again for the mean values without four-phonon scattering, with one isotope of each element and in grains, but is held at 0.68 W/(m K).", "By the fitted force constants, the lowest optical mode at Γ is 15 cm⁻¹, moving the atoms mostly perpendicular to c, with 100% of its kinetic energy on O (100% on O2); and the lowest mode of the waves that double the cell, at A, is 23 cm⁻¹, moving the atoms mostly perpendicular to c, with 100% of its kinetic energy on O (100% on O2). Under 40 cm⁻¹ the fit can be off by tens of cm⁻¹, and can hide a weak instability.", "At 600 K its phonons are strongly damped. Heat then also shifts their frequencies, which is left out, and can change the value by a third or more. The widths and the four-phonon share may be too high, and the conductivity too low, since the crystal has stiff bonds, with phonons up to 986 cm⁻¹, and where such bonds swing, as in a molecular ion, this method can overstate four-phonon scattering.", "In its harmonic spectrum, by frozen waves, a mode at Γ or on the zone's boundary is too soft, beside the calculation's noise, to be sure of its frequency or that it's real."]}, "run_times": {"this_property": ["Drawing of randomly displaced supercells: 2 s on 4 vCPUs (AMD EPYC).", "r²SCAN single point, 60 runs: from 8 s (48 atoms, 6 k-points) to 19 s (60 atoms, 6 k-points) on 16 vCPUs (AMD EPYC), summing to 12 min.", "r²SCAN single point, 34 runs: from 16 s (48 atoms, 4 k-points) to 33 s (60 atoms, 3 k-points) on 4 vCPUs (AMD EPYC), summing to 13 min.", "r²SCAN DFPT permittivity and Born charges with their ground state (12 atoms, 48 k-points, further k-points of its own for the field's response): 13 s on 16 vCPUs (AMD EPYC).", "phono3py and FourPhonon, phonon Boltzmann transport with three-phonon scattering and randomly sampled four-phonon processes, after a fit of force constants to given forces (12 atoms, 847 three-phonon q-points): 3.2 min on 16 vCPUs (AMD EPYC).", "Together these used 5.1 vCPU-hours."]}}